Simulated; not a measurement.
{"formula": "La3MnN5", "space_group": "I4/mcm", "property": "plasma frequency and Fermi velocity", "method": {"name": "r²SCAN", "program": "The DFT code and BoltzTraP2 26.3.1", "known_error": "In our tests on 28 metals, its plasma frequencies missed the measured ones by 13% in the median and were mostly too high, most of all in the magnets Fe and FeSn, at 1.7 and 2.6 times the measured."}, "notes": ["BoltzTraP2 interpolated the bands from 520 irreducible k-points. The sums over the Fermi surface are at 300 K, without spin–orbit coupling. The plasma frequency is Drude's, unscreened. All electrons are taken to have one mean free path λ, which isn't calculated. Correlations that make electrons heavier are left out.", "These are the figures of the magnetic order that is given, and can change much with that order.", "The remaining notes are on the crystal's structure and ground state.", "r²SCAN can give a metal moments that are too large, or that the real one lacks, and can choose the wrong order."], "values": {"plasma_frequency_eV": 1.5, "rms_fermi_velocity_1e5_m_per_s": 1.82, "resistivity_times_mean_free_path_1e-16_ohm_m2": 45.2, "lowest_plasma_frequency_eV": 1.39, "highest_plasma_frequency_eV": 1.56, "resistivity_times_mean_free_path_along_best_axis_1e-16_ohm_m2": 44.4, "resistivity_times_mean_free_path_along_worst_axis_1e-16_ohm_m2": 46.8, "spin_polarisation_of_current_percent": 100}, "structure": {"cell": {"a": 6.886, "c": 11.136}, "sites": [["La", "4a", 0, 0, 0.25], ["La", "8h", 0.1762, 0.6762, 0], ["Mn", "4b", 0, 0.5, 0.25], ["N", "4c", 0, 0, 0], ["N", "16l", 0.1402, 0.6402, 0.3433]], "relaxed_in": "r²SCAN", "starting_structure": "a calculated one from the Alexandria database"}, "ground_state": {"method": "r²SCAN", "program": "dft", "energy_above_hull_meV_per_atom": 0, "magnetic_order": "ferromagnetic"}, "notes_on_the_results": {"notes": ["The plasma frequency is 1.56 eV in the ab plane and 1.39 along c, with a root mean square of 1.50.", "The resistivity times λ is 44.4 × 10⁻¹⁶ Ω m² in the ab plane and 46.8 along c, with a harmonic mean of 45.2.", "The mean plasma frequency is 1.50 eV for the majority spin and 0.00 eV for the minority spin, which add in squares. In these sums the two spins have 0.38 and 0.00 states per eV and atom. With one relaxation time, the current's spin polarisation is 100%, in favour of the majority spin."]}, "run_times": {"this_property": ["r²SCAN single point with band energies, 7 runs (18 atoms, 7×7×7 k-mesh, spin-polarised): from 21 s (bands at 40 k-points) to 71 s (bands at 520 k-points) on 16 vCPUs (AMD EPYC), summing to 5.3 min.", "BoltzTraP2, band interpolation and Boltzmann transport, 4 runs (18 atoms, 10 bands): from 3 s (40 irreducible k-points) to 4 s (520 irreducible k-points) on 4 vCPUs (AMD EPYC), summing to 15 s.", "Together these used 86 vCPU-minutes."]}}